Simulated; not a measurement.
{"formula": "BaSrZn2O2Te2", "space_group": "P3m1", "property": "second-order optical susceptibility", "method": {"name": "r²SCAN perturbation theory to third order, for the electrons at low frequency with the ions held", "program": "The DFT code, with our own scripts for the figures over directions", "known_error": "In our tests on 17 crystals with gaps over 1.5 eV in r²SCAN, a main entry was typically 15% from the one measured with infrared light and at worst 3 times it, in NaNO₂, and small entries were far rougher."}, "notes": ["The response has local fields but no excitons, and keeps r²SCAN's own gap, which is about 2.5 eV on its k-mesh, though a mesh can miss the band edges.", "d is half of χ⁽²⁾, in Voigt's notation with x along a and z along c. Symmetry, and Kleinman's at low frequency, gives the entries that aren't listed, and all change sign in the inverted crystal.", "A powder's d is Kurtz and Perry's root mean square over orientations, which ignores phase matching. The largest d is a size, without its sign.", "Miller's ratio is the powder's d over the cube of the mean linear susceptibility.", "r²SCAN can make the gap of an oxide of Zn far too narrow and the electrons' response too large, as in our tests it made ZnO's d₃₃ three times what Zu et al. (arXiv:2304.14532) measured.", "The values leave out spin–orbit coupling.", "The remaining notes are on the crystal's structure and ground state.", "The gap in r²SCAN is typically 20 to 30% too narrow, by our tests.", "With spin–orbit coupling a gap in r²SCAN is usually too narrow, so it needn't be nearer the real one than the gap without."], "structure": {"cell": {"a": 4.253, "c": 12.599}, "sites": [["Ba", "1a", 0, 0, 0], ["Sr", "1b", "1/3", "2/3", 0.5003], ["Zn", "1c", "2/3", "1/3", 0.3066], ["Zn", "1c", "2/3", "1/3", 0.7916], ["O", "1c", "2/3", "1/3", 0.4566], ["O", "1c", "2/3", "1/3", 0.942], ["Te", "1a", 0, 0, 0.7074], ["Te", "1b", "1/3", "2/3", 0.222]], "relaxed_in": "r²SCAN", "starting_structure": "a calculated one from the Open Quantum Materials Database"}, "values": {"powder_d_pm_per_V": 3.46, "largest_d_with_pump_and_harmonic_polarised_alike_pm_per_V": 6.92, "light_polarised_for_that_d": "along c", "d_pm_per_V": {"d33": 6.92, "d22": -1.86, "d31": 0.68}, "refractive_indices_for_light_polarised": {"across c": 2.438, "along c": 2.13}, "miller_ratio_pm_per_V": 0.039}, "ground_state": {"method": "r²SCAN", "program": "dft", "energy_above_hull_meV_per_atom": 29, "magnetic_order": "none"}, "run_times": {"this_property": ["r²SCAN DFPT Raman tensors and χ⁽²⁾ with their ground state (8 atoms, 72 k-points, 576-point k-mesh for the density and further k-points of its own for the field's response): 3.0 min on 16 vCPUs (AMD EPYC)."]}}